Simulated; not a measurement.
{"formula": "K2Cu3RuF12", "space_group": "R-3m", "property": "orbital make-up of the electronic states", "method": {"name": "r²SCAN+U (U = 3 eV on Cu), with Löwdin's projections of the states", "program": "our DFT code", "known_error": "In our tests on eleven compounds of Cr to Ni, VASP's U, which acts on other orbitals than our DFT code's, gave the d states 1 to 9 points more of the valence edge, in one made the lowest empty state another band's, and moved the d states' centre up by up to 0.4 eV and the anion's p down by up to 0.6 in the five where those were compared, while another choice of orbitals often changes a share by 10 to 60% of itself."}, "notes": ["Our DFT code projects the states on free atoms' orbitals, made orthogonal by Löwdin's method, and our own script averages over energy, so counts and shares are approximate.", "The remaining notes are on the crystal's structure and ground state.", "r²SCAN+U can choose the wrong magnetic order, or give one to a crystal that really has none.", "Where Cu is beyond divalent, the gap and the moments can be false: r²SCAN with a U gave both to LaCuO₃, whose films are paramagnetic metals (Wang et al., arXiv:2504.07369, 2025)."], "caution": "The crystal's structure or ground state is in some doubt; see the notes after the results.", "structure": {"cell": {"a": 6.974, "c": 19.692}, "sites": [["K", "6c", 0, 0, 0.4006], ["Cu", "9d", 0.5, 0, 0.5], ["Ru", "3a", 0, 0, 0], ["F", "18h", 0.1344, 0.8656, 0.9476], ["F", "18h", 0.1346, 0.8654, 0.1895]], "relaxed_in": "r²SCAN+U (U = 3 eV on Cu)", "starting_structure": "a calculated one from the Alexandria database"}, "values": {"filled_shells": null, "shares_of_the_band_edges_percent": null}, "ground_state": {"method": "r²SCAN+U", "program": "our DFT code", "energy_above_hull_meV_per_atom": 41, "magnetic_order": "ferrimagnetic", "kind_of_order_is_decided_in_this_method": false}, "notes_on_the_results": {"notes": ["A run for this analysis departs from the ground state's: the gap between the same k-points is 0.56 eV in place of 0.75. So one of the two isn't converged, or they are in different states. For that reason its figures, which follow, don't count as the crystal's values. Filled states per atom, of the shells that this analysis covers, with their centre, and in brackets their mean energies around the 10% and the 90% mark: K 3p, 6.0 electrons at −13.25 eV (−13.31 to −13.20); Cu 3d, 9.1 electrons at −4.46 eV (−6.98 to −2.54); Ru 4d, 5.6 electrons at −4.15 eV (−7.38 to −0.26); F 2p, 5.7 electrons at −4.88 eV (−6.99 to −3.00). Energies are from the valence-band top, and states are counted down to −12 eV, or −17 for K 3p. A shell may have gaps between its marks, and a little weight in a distant band can pull either one far out. The highest energy at which K 3p holds most of the states is −13.19 eV, and the next band begins 4.80 eV above that. The U lowers the filled states of the shell that it acts on and raises the empty ones, so these figures depend on its size.", "A run for this analysis departs from the ground state's: the gap between the same k-points is 0.56 eV in place of 0.75. So one of the two isn't converged, or they are in different states. For that reason its figures, which follow, don't count as the crystal's values. States within 0.3 eV of the valence-band top: 70% Ru 4d, 27% F 2p and 1% Cu 3d. The highest filled state itself is 69% Ru 4d, 27% F 2p and 1% Cu 3d. States within 0.3 eV of the conduction-band bottom: 75% Ru 4d, 22% F 2p and 1% Cu 3d. The lowest empty state itself is 76% Ru 4d, 21% F 2p and 3% in other orbitals. The analysis covers only Cu 3d, Ru 4d and F 2p, so any other shell, such as the s of K, Cu and Ru, counts among the other orbitals, however large its part. The other spin's edge lies 0.70 eV below the top and 0.78 eV above the bottom. The top and the bottom have the same spin. The U lowers the filled states of the shell that it acts on and raises the empty ones, so these figures depend on its size.", "The remaining notes are on the crystal's structure and ground state.", "The magnetic order is undecided, since the lowest states are too close to rank with confidence.", "The electrons with a U may settle in several states, and this is the lowest that a search found in this cell.", "The crystal has moments on Ru, which has no U, and in our tests on such compounds the gap in r²SCAN+U was typically a third of HSE06's.", "The ground state leaves out spin–orbit coupling, which is strong on Ru, and can change or remove the moments, and with them the order and any gap."]}, "run_times": {"this_property": ["Our DFT code, r²SCAN+U single point with density of states, 2 runs (18 atoms, 10×10×10 k-mesh for the density of states, spin-polarised): 2.6 min (5×5×5 k-mesh) and 4.1 min (7×7×7 k-mesh) on 16 vCPUs (Intel Xeon)."]}}